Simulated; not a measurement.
{"formula": "ScMn6Sn2Ge4", "space_group": "P6/mmm", "property": "Mössbauer parameters", "of": {"nucleus": "119Sn"}, "method": {"name": "r²SCAN", "program": "dft", "known_error": "In our tests its isomer shifts missed 27 measured ones by 0.12 mm/s on average, and its splittings were typically a quarter off, and too large for tin(II)."}, "notes": ["The parameters are for atoms at rest. Velocities are for the γ ray of 23.87 keV. The splitting has the sign of eQVzz, for the excited level's tabulated quadrupole moment Q of −132 mb (Stone, IAEA, INDC(NDS)-0833, 2021).", "The hyperfine field rests on the calculated magnetic order, leaves out its orbital and dipolar parts, and isn't given as a value. At Sb in Pd₂MnSb it was 15% too large (Phys. Rev. C 13, OSTI 7362589).", "The isomer shift is against CaSnO₃ or SnO₂, from the density at the nucleus by a straight line that is fitted to the measured shifts of 27 sites. How well it ranks similar crystals hasn't been tested.", "Spin–orbit coupling is left out, which can move the gradients at and beside Sn. In our tests it moved some heavy elements' by next to nothing, and Bi's in Bi₂Se₃ by over half.", "The gradients are those of the magnetic state, whose order, uneven filling of the orbitals or slight distortion can give a site a gradient or an asymmetry that the structure's symmetry forbids.", "The remaining notes are on the crystal's structure and ground state.", "r²SCAN puts grey tin, the reference for Sn, about 0.1 eV per atom too far below white tin, the metal (against the real difference in Mehl et al., arXiv:2010.07168). So a metal's formation energy can be about 0.1 eV too high for each Sn atom, as our fit to measured intermetallics also finds, with a wide scatter. That changes its energy above the hull only where elemental Sn is a competing phase.", "r²SCAN can give a metal moments that are too large, or that the real one lacks, and can choose the wrong order."], "structure": {"cell": {"a": 5.185, "c": 8.585}, "sites": [["Sc", "1a", 0, 0, 0], ["Mn", "6i", 0.5, 0, 0.2353], ["Sn", "2d", "1/3", "2/3", 0.5], ["Ge", "2c", "1/3", "2/3", 0], ["Ge", "2e", 0, 0, 0.3204]], "relaxed_in": "r²SCAN", "starting_structure": "a calculated one from the Open Quantum Materials Database"}, "values": {"sites": {"Sn": {"isomer_shift_mm_per_s": 1.87, "quadrupole_splitting_mm_per_s": 1.94, "Vzz_1e21_V_per_m2": -23.4, "asymmetry": 0, "Vzz_axis": "along c", "contact_hyperfine_field_T": null}}}, "ground_state": {"method": "r²SCAN", "program": "dft", "energy_above_hull_meV_per_atom": 63, "magnetic_order": "antiferromagnetic"}, "notes_on_the_results": {"notes": ["At Sn the calculation gives a contact hyperfine field of size 47.2 T.", "By Löwdin's projections, Sn's valence shell holds 1.43 s and 2.79 p electrons, of which the p orbital along the axis of Vzz holds 1.14 electrons, and the two across it 0.83 each on average. These counts move charge from anions to cations, so they compare only between sites with like neighbours, and to about 0.03 electron. In our tests such counts followed large changes of a gradient, but not always those of about 10%. In a few test crystals an s electron was worth about +3.6 mm/s of shift, and a p electron −0.4."]}, "run_times": {"this_property": ["r²SCAN single point with electric field gradients, 2 runs (26 atoms, spin-polarised): 50 s (300 k-points) and 53 s (192 k-points) on 16 vCPUs (Intel Xeon).", "r²SCAN single point (26 atoms, 300 k-points, spin-polarised): 84 s on 16 vCPUs (Intel Xeon).", "Together these used 50 vCPU-minutes."]}}